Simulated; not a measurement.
{"material": "amorphous Si₆₁Al₁₅Mg₁₃Ca₁₁ oxynitride with 45% N", "nominal_atomic_percent": {"Al": 6.31, "Ca": 4.63, "Mg": 5.47, "N": 26.06, "O": 31.85, "Si": 25.68}, "how_its_cells_were_made": "The learned potential PET-MAD-S 1.6 cooled 6 melts of about 101 atoms (starting temperature 3400 to 4200 K) at 74 to 92 K/ps, with its pressure corrected to DFT's, to 45% of their starting temperature, and then to 300 K in a few ps. VASP, in r²SCAN+rVV10 without spin, then relaxed each glass's atoms and volume at 0 K. Springs kept the hot anions from pairing. So fast a quench leaves more disorder than a real glass has, and the composition may really crystallise or unmix.", "cell": "Number 2 of 6. One cell's values scatter about the glass's.", "atoms_in_the_cell": {"Al": 7, "Ca": 4, "Mg": 6, "N": 27, "O": 32, "Si": 26}, "structure": {"method": "A learned potential's quench, last relaxed in r²SCAN+rVV10 by our DFT code.", "cubic_cell_side_angstrom": 10.744, "positions_angstrom": {"Al": [[9.77, 7.82, 5.36], [6.89, 3.7, 2.39], [1.99, 6.74, 5.77], [1.38, 8.11, 9.24], [9.91, 1.54, 5.27], [1.25, 1.36, 0.78], [6.73, 1.65, 9.61]], "Ca": [[1.68, 3.66, 7.07], [6.3, 8.97, 1.85], [9.95, 0.48, 8.37], [4.07, 3.1, 10.62]], "Mg": [[7.16, 4.17, 5.45], [3.04, 10.29, 2.07], [9.8, 5.26, 8.75], [5.05, 6.72, 6.6], [4.35, 2.08, 6.14], [5.44, 7.08, 9.36]], "N": [[6.51, 0.56, 8.11], [2.87, 1.54, 1.61], [6.42, 6.4, 0.35], [8.5, 6.72, 9.32], [1.37, 9.67, 8.15], [6.35, 8.12, 7.76], [8.59, 1.7, 6.65], [4.77, 9.97, 3.73], [3.68, 7.52, 5.11], [10.63, 2.6, 0.76], [0.44, 0.46, 6.05], [7.88, 2.48, 1.52], [0.73, 8.04, 5.9], [9.15, 6.64, 1.37], [9.06, 4.46, 0.11], [7.46, 7.73, 3.48], [4.99, 6.7, 2.75], [9.54, 1.06, 3.58], [2.7, 1.48, 7.33], [9.94, 3.5, 5.41], [5.98, 3.02, 6.78], [2.71, 2.12, 4.7], [0.38, 8.26, 0.04], [8.06, 4.46, 7.44], [2.64, 10.09, 5.64], [0.94, 5.43, 0.97], [7.22, 0.21, 3.12]], "O": [[6.27, 3.34, 9.45], [2.73, 4.38, 9.15], [9.25, 9.69, 1.87], [3.72, 10.49, 9.21], [9.28, 9.31, 4.61], [2.88, 5.88, 7.05], [8.42, 9.35, 8.41], [2.9, 3.86, 2.56], [1.13, 5.29, 5.17], [1.45, 1.05, 9.77], [7.34, 2.89, 3.93], [8.51, 1.67, 9.83], [6.15, 9.51, 9.97], [4.3, 9.53, 0.87], [5.53, 5.49, 8.12], [6.07, 5.8, 5.18], [3.65, 5.64, 0.76], [9.62, 6.24, 4.25], [5.43, 1.14, 10.69], [1.01, 10.49, 1.54], [3.15, 7.28, 9.28], [4.95, 1.94, 3.33], [10.43, 3.42, 8.08], [5.45, 4.16, 1.59], [5.99, 0.82, 5.52], [2.33, 6.22, 3.02], [0.31, 7.93, 2.45], [7.41, 5.32, 3.03], [8.82, 7.27, 6.68], [10.38, 4.27, 2.9], [0.9, 6.39, 8.7], [2.8, 8.66, 3.14]], "Si": [[9.21, 3.32, 6.99], [6.45, 4.15, 8.02], [2.1, 0.98, 5.77], [8.58, 6.61, 2.95], [2.44, 5.19, 1.79], [8.98, 2.7, 0.25], [0.1, 6.95, 1.11], [2.51, 5.88, 8.67], [3.57, 9.23, 4.6], [8.06, 7.68, 8.02], [1.16, 9.58, 6.42], [6.88, 1.52, 6.75], [0.04, 9.23, 1.45], [10.53, 4.75, 4.45], [3.5, 7.21, 3.43], [6.76, 9.66, 8.41], [10.48, 4.22, 1.24], [5.72, 0.55, 3.91], [6.35, 6.54, 3.8], [8.84, 10.24, 3.4], [2.34, 0.35, 8.59], [3.28, 2.29, 3.06], [8.11, 6.06, 0.04], [4.81, 10.4, 10.39], [8.11, 1.72, 3.0], [5.21, 5.75, 1.3]]}}, "density": {"method": "The volume that VASP's r²SCAN+rVV10 gave after the learned potential's quench.", "known_error": "It was 4% from the measured density (root mean square) in 45 oxide glasses and dense films.", "g_per_cm3": 2.83}, "thermal_conductivity": {"method": "Calculated by the harmonic theory of Allen and Feldman, in r²SCAN+rVV10 without spin, by our plane-wave PAW DFT code. That relaxed the cell's atoms again at its volume, to 0.003 eV/Å, and found its force constants by perturbation theory, at 500 eV and Γ. They were interpolated to 4×4×4 wavevectors, with the long-ranged forces of the Born charges. A mode's diffusivity sums its couplings to the others by the heat flux, and we gave that sum's delta function a Gaussian's standard deviation of 1.5 meV, which is four spacings of the lower half of the modes. The modes have Bose–Einstein statistics, and the structure is frozen at every temperature. Anharmonicity, the long free paths of sound waves, any electrons' heat and a film's interfaces are left out.", "known_error": "It usually reads low, and it failed its check on films. For about 55 bulk oxide glasses at room temperature, it gave a median 0.8 of the measured value, and 0.65 to 1.1 for eight in ten. About a quarter of those were measured as diffusivities, which we multiplied by our own heat capacities. For 19 oxide and nitride films the median was 0.8 too, but that range was 0.5 to 1.6, and it predicted the changes between one laboratory's films no better than assuming none. In–Zn and In–Ga–Zn oxides read 0.45 to 0.75, and no oxide of Hf or Zr could be checked. Other temperatures are nearly unchecked, and the cold values can be much lower still, as Si₃N₄'s was at 100 K.", "at_300_k_w_per_m_k": 1.08, "along_x_y_and_z_at_300_k_w_per_m_k": [1.05, 1.13, 1.04], "by_temperature_w_per_m_k": {"100 K": 0.476, "150 K": 0.708, "200 K": 0.872, "250 K": 0.99, "300 K": 1.08, "400 K": 1.19, "500 K": 1.26, "600 K": 1.3}}, "dielectric_response": {"method": "Perturbation theory in r²SCAN+rVV10 by our DFT code, on a shifted 2×2×2 mesh, with the ions' part from the harmonic modes at Γ. One soft mode can dominate that part in a cell.", "known_error": "These weren't themselves checked against measurements. In 356 oxide cells both constants were a median 2% above those of a method in VASP, whose static constant erred by about 25% against measured oxides. That one was 1.6 to 1.8 times too high for five of nine films with much La or Zr, and only 0.4 to 0.6 of the four highest measured constants, those of Nb₂O₅, SrTa₂O₆, LaLuO₃ and a bismuth borate.", "electronic_dielectric_constant": 3.19, "static_dielectric_constant": 8.09, "mean_born_charges_e": {"Al": 2.76, "Ca": 2.43, "Mg": 2.04, "N": -2.21, "O": -1.89, "Si": 3.03}}, "run_times": ["r²SCAN+rVV10 relaxation, perturbation theory with a field and Allen–Feldman sums in our DFT code (102 atoms): 399 s on 16 vCPUs (AMD EPYC)."]}